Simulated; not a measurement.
{"formula": "PuSF", "space_group": "P4/nmm", "property": "Bader charges", "method": {"name": "r²SCAN, with Bader's analysis of the density", "program": "our DFT code", "known_error": "In our tests on over 100 crystals, our DFT code's and VASP's mean charges of an element differed by 0.01 e in the median, and by about 0.3 e at most, in perchlorates, where our DFT code's match a calculation with all the electrons."}, "notes": ["A Bader charge is not an oxidation state: in a salt it's usually smaller, and in an alloy it also counts how the atoms share the space.", "Our own script averages the atoms' charges, and gives any maximum of the density on a bond between two like atoms of a non-metal or metalloid to those atoms.", "Electrons between the atoms, as in an electride, count as an atom's unless the density has a maximum there.", "The values leave out spin–orbit coupling.", "The remaining notes are on the crystal's structure and ground state.", "A partly filled 5f shell has several states in r²SCAN, and a calculation can end in one that is up to 0.1 eV per atom above the lowest, with another gap and another ranking of the magnetic orders.", "r²SCAN puts the filled 5f levels of plutonium too high and the empty ones too low, which can close a gap, and then makes its magnetic order unreliable.", "Without a U, r²SCAN can turn an insulating oxide or halide with moments into a metal.", "r²SCAN can give a metal moments that are too large, or that the real one lacks, and can choose the wrong order."], "caution": "The crystal's structure or ground state is in some doubt; see the notes after the results.", "structure": {"origin_choice": 2, "cell": {"a": 3.913, "c": 6.913}, "sites": [["Pu", "2c", 0.25, 0.25, 0.2336], ["S", "2c", 0.25, 0.25, 0.6466], ["F", "2a", 0.75, 0.25, 0]], "relaxed_in": "r²SCAN", "starting_structure": "a calculated one from the Alexandria database"}, "values": {"mean_charges_e": {"Pu": 2.02, "S": -1.2, "F": -0.82}, "mean_basin_volumes_Å3": {"Pu": 18.1, "S": 23.5, "F": 11.3}}, "ground_state": {"method": "r²SCAN", "program": "our DFT code", "energy_above_hull_meV_per_atom": 0, "magnetic_order": "ferromagnetic", "kind_of_order_is_decided_in_this_method": false}, "notes_on_the_results": {"notes": ["The remaining notes are on the crystal's structure and ground state.", "The ground state's moments on plutonium are the spins alone, without the orbital moments that spin–orbit coupling brings. The real moments on plutonium, and their order, may be quite different, or they may vanish.", "The magnetic order is undecided, since the lowest states are too close to rank with confidence.", "Spin–orbit coupling takes the ground state's density of states at the Fermi level from 0.18 to 0.55 per eV per atom. So large a change may come from a sharp peak, and is then unreliable."]}, "run_times": {"this_property": ["Our DFT code, r²SCAN single point with Bader charges (6 atoms, 1,024 k-points, spin-polarised): 2.0 min on 4 vCPUs (Intel Xeon)."]}}